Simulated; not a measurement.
{"formula": "LiYF4", "space_group": "I4_1/a", "property": "the electronic and static permittivities, Born charges and optical vibrations at Γ", "method": {"name": "the dielectric response, starting from the crystal as relaxed in revPBE+D3", "program": "our DFT code", "run_in": "revPBE+D3", "as_run": ["Our DFT code calculated the response to a field and the vibrations at Γ by perturbation theory in revPBE+D3, for the relaxed crystal."], "by_quantity": ["birefringence: revPBE+D3, of the electrons alone, at long wavelengths; in size", "refractive index: revPBE+D3, of the electrons alone, at long wavelengths"], "in_general": "Perturbation theory gives the electronic permittivity and, except in most magnets, the Born charges. Where it can't take the ground state's functional, another stands in. Harmonic vibrations give the ions' part. Against measurements, r²SCAN's electronic permittivity was typically 5% off (HSE06's 2%), at worst 31% high or 66% low, and the top frequency 3%. Across 120 crystals, r²SCAN's static permittivity was typically 4% off below 20, and 21% above. Our DFT code gives the electrons' response and force constants. A repeat uses VASP. Our own scripts take slopes where runs give only forces or Berry phases, impose symmetry and sum rules, find the modes, and apply Gonze and Lee's formulas."}, "notes": ["Our DFT code calculated the response to a field and the vibrations at Γ by perturbation theory in revPBE+D3, for the relaxed crystal."], "structure": {"origin_choice": 2, "cell": {"a": 5.211, "c": 10.811}, "sites": [["Li", "4a", 0, 0.25, 0.125], ["Y", "4b", 0, 0.25, 0.625], ["F", "16f", 0.1655, 0.0306, 0.7941]], "relaxed_in": "revPBE+D3", "starting_structure": "a measured one from the Crystallography Open Database"}, "values": {"electronic_permittivity": 2.31, "static_permittivity": 8.6, "refractive_index": 1.52, "birefringence": 0.033, "lowest_optical_vibration_at_Γ_in_cm⁻¹": 139, "highest_vibration_at_Γ_without_the_longitudinal_shift_in_cm⁻¹": 452, "highest_vibration_at_Γ_with_the_longitudinal_shift_in_cm⁻¹": 566}, "notes_on_the_results": {"notes": ["Electronic permittivity ε∞, with the ions held: 2.28 in the plane of a and b and 2.38 along c, with a mean of 2.31. Well below the gap and above the vibrations, the mean gives a refractive index of 1.520, and the birefringence is 0.033, with the higher index for a field along c.", "Born charges in e, as means over directions: Li +1.11, Y +3.57, F −1.17 (principal values −1.60, −1.17 and −0.74).", "Static permittivity, with the ions free and the cell held: 8.43 in the plane of a and b and 8.86 along c, with a mean of 8.58. Of the 6.26 that the ions add to the mean, 1.94 comes from the vibration at 139 cm⁻¹ (kinetic energy 88% F), 0.88 from that at 195 cm⁻¹ (82% F and 10% Li) and 0.85 from that at 275 cm⁻¹ (80% F and 17% Y). The polar vibrations' mean frequency, weighted by what each adds and taken over inverse squares, is 197 cm⁻¹.", "Optical vibrations at Γ, without the longitudinal shift, run from 139 to 452 cm⁻¹, and number 33. The lowest one's kinetic energy is 88% F, and the highest one's 66% Li and 34% F. With the field that a long polar wave brings, the highest frequency in any direction is 566 cm⁻¹, and that vibration's kinetic energy is 55% Li and 36% F."]}, "run_times": {"this_calculation": ["Our DFT code, revPBE+D3 DFPT Γ-point phonons, permittivity and Born charges with their ground state (12 atoms, 75 k-points): 18 s on 16 vCPUs (AMD EPYC)."]}}